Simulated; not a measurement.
{"formula": "Pb4Zr3TiO12", "space_group": "P1", "property": "surface energy and band edges", "of": {"face": "(1 0 1)", "terminations": ["Pb3O4 (out of Pb4O4), with Zr3TiO4 at 2.09 Å beneath it as cut", "Pb (out of Pb4O4), with 2 O at 1.50 Å beneath it as cut"]}, "method": {"name": "r²SCAN on a slab", "program": "dft"}, "notes": ["The cut shares one plane's atoms unevenly between the two sides, and a face that ends in a whole plane can have very different values.", "The slab's two sides differ, so its energy and stress are their means, and any pair of numbers is in the order of the terminations.", "The slab is bare and stoichiometric. A learned potential (PET-OMat) chose its cut.", "The values leave out spin–orbit coupling.", "The remaining notes are on the crystal's structure and ground state.", "In a wide-gap oxide of Ti, V, Nb, Ta, Mo or W, the gap in r²SCAN is typically 0 to 15% below the measured edge of absorption, by our tests.", "With spin–orbit coupling a gap in r²SCAN is usually too narrow, so it needn't be nearer the real one than the gap without."], "caution": "Some of these results are doubtful; see the notes after them.", "structure": {"cell": {"a": 5.81, "b": 5.876, "c": 10.075, "alpha": 73.4, "beta": 90.15, "gamma": 60.12}, "sites": [["Pb", "1a", 0, 0, 0], ["Pb", "1a", 0.2376, 0.5019, 0.7444], ["Pb", "1a", 0.4798, 0.0087, 0.476], ["Pb", "1a", 0.7277, 0.5178, 0.2364], ["Zr", "1a", 0.1369, 0.6946, 0.3721], ["Zr", "1a", 0.6442, 0.6903, 0.8777], ["Zr", "1a", 0.892, 0.1885, 0.6255], ["Ti", "1a", 0.3901, 0.1994, 0.1219], ["O", "1a", 0.0122, 0.8871, 0.5159], ["O", "1a", 0.0321, 0.3847, 0.0228], ["O", "1a", 0.0361, 0.3901, 0.4848], ["O", "1a", 0.2971, 0.8864, 0.7402], ["O", "1a", 0.3059, 0.9024, 0.2602], ["O", "1a", 0.3111, 0.3876, 0.2541], ["O", "1a", 0.5038, 0.9061, 0.0148], ["O", "1a", 0.5144, 0.39, 0.5116], ["O", "1a", 0.5263, 0.3901, -0.0004], ["O", "1a", 0.7748, 0.9036, 0.2382], ["O", "1a", 0.8227, 0.8853, 0.7706], ["O", "1a", 0.82, 0.3858, 0.7708]], "relaxed_in": "r²SCAN", "starting_structure": "a calculated one from the Materials Project", "slab": {"atoms": 100, "thickness_A": 20.6, "surface_cell": {"a": 5.88, "b": 11.64, "gamma": 90.1}}}, "values": {"mean_surface_energy_J_per_m2": null, "ionisation_energy_eV": null, "electron_affinity_eV": null}, "ground_state": {"method": "r²SCAN", "program": "dft", "energy_above_hull_meV_per_atom": 35, "magnetic_order": "none"}, "notes_on_the_results": {"notes": ["As cut, the slab has an electric field inside, from a polar cut or from charge that passes between its sides, and it wasn't relaxed. Another termination of this face needn't have one. Such a field tilts a slab's levels, and makes its energy depend on its thickness. So its figures are unreliable, and none is given as a value.", "The cut breaks 10.2 Pb–O (2.43 to 2.56 Å), 4.4 Zr–O (2.15 to 2.21 Å) and 1.5 Ti–O (2.08 Å) bonds per nm², besides 8.8 Pb–O (2.80 to 2.98 Å) contacts, for the two new faces together."], "on_the_method": {"known_error": "None applies, since it gives no value."}}, "run_times": {"this_property": ["The learned potential PET-OMat, first guess at the structure, which DFT may not use (20 atoms): 10 s on 4 vCPUs (AMD EPYC).", "The learned potential PET-OMat, screening and relaxations of candidate slabs, 6 runs (at most 128 atoms): from 2.5 min (1 face) to 12 min (18 faces) on 16 vCPUs, summing to 34 min.", "r²SCAN single point, 12 runs: from 14 s (40 atoms, 20 k-points) to 7.7 min (100 atoms, 50 k-points, cell with vacuum) on 16 vCPUs (AMD EPYC), summing to 35 min.", "r²SCAN single point, 2 runs (20 atoms, 48 k-points): 18 to 27 s each on 4 vCPUs (AMD EPYC).", "r²SCAN single point, 4 runs (200 atoms, cell with vacuum): from 9.6 min to 13 min (both of those: 30 k-points) on 32 vCPUs (AMD EPYC), summing to 43 min.", "r²SCAN single point, 14 runs: from 12 s (40 atoms, 20 k-points) to 7.1 min (100 atoms, 50 k-points, cell with vacuum) on 16 vCPUs, summing to 36 min.", "r²SCAN single point, 2 runs (20 atoms): 21 s (40 k-points) and 23 s (48 k-points) on 4 vCPUs (AMD EPYC).", "r²SCAN single point with band energies (20 atoms, 24 k-points, bands at 1 k-point): 17 s on 4 vCPUs (AMD EPYC).", "HSE06 single point with band energies (20 atoms, 24 k-points, bands at 3 k-points): 43 s on 16 vCPUs (AMD EPYC).", "Together these used 51 vCPU-hours.", "These runs were for 10 cuts of its faces together."]}}